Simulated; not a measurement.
{"fragment": "C2H5", "formula": "C2H5", "face": "hexagonal MoSi₂(10-11)", "about": "Part of a network of reactions for the thermal atomic layer deposition of MoSi2 on itself. The slab was cut from the crystal at rev-vdW-DF2's lattice (a = 4.612, c = 6.600 Å), and is 6.8 Å thick, with its lowest 45% of atoms held and Si outermost. In rev-vdW-DF2 it had the lowest surface energy, by only 0.7%, of 24 endings of 6 low-index faces that aren't polar, each in its smallest cell, at chemical potentials midway between those of the film's equilibria with its two neighbouring solids. In rev-vdW-DF2's tests of this slab with Cl, CO and an adatom, a finer k-mesh than the energies' moved an energy of adsorption by up to 0.02 eV (1.5%), a wider cell (where the site was the same) by 0.02 eV (1.3%), and more held layers by 0.03 eV (2.0%), where the percentages are of those energies' mean size. The solid MoSi2 of a cycle's reactions is the usual form, against which this one's static energy is +0.028 eV an atom in rev-vdW-DF2. The film is taken to be this form of the crystal, though it may grow in another, or be amorphous.", "method": "Plane-wave PAW DFT. rev-vdW-DF2 made the structures and vibrations, from starts that learned potentials proposed, and r²SCAN+rVV10, optB88-vdW and RPBE are single points on those structures. optB88-vdW is close kin to rev-vdW-DF2, so their agreement shows little, and RPBE has no dispersion, so it binds large fragments too weakly. A star marks what is adsorbed. Each fragment is alone in its cell on a clean face, where a film that grows is crowded and rough. Energies are electronic, with no zero-point energy unless they say so. The slab is Mo18Si42, with its lowest 27 atoms held, in a cell of 1.07 nm² by 22.5 Å, with a dipole correction. Its k-mesh is 2×2 shifted for structures and 3×3 for energies, which are extrapolated from a Gaussian smearing of 0.2 eV. Each energy had a search for lower electronic states. rev-vdW-DF2's also tested for a magnet, and the other methods have spin only where it found one. Free molecules and solids were relaxed in rev-vdW-DF2 too, in cells and meshes of their own, and each method has one cutoff for them and the slab. Atoms count as bonded within 1.22 times the sum of their covalent radii plus 0.1 Å, and hollows of different stacking aren't told apart. Wavenumbers are with the slab held still, so by the reduced mass the stretch of a bond to one of its atoms is too low, by up to about half where that atom is much the lighter.", "search": "The learned potential PET-MAD relaxed 40 starts, which were made by docking it at random sites. It then tried 16 changes to the lowest. Another learned potential relaxed 96 more starts. DFT relaxed 4 of the proposed structures.", "known_errors": ["Against 9 binding energies of H, O and small molecules on Ru, Rh and Ir, derived from measurements, the mean absolute error was 0.33 eV (29% of the mean size) in rev-vdW-DF2, 0.49 (43%) in r²SCAN+rVV10, 0.33 (29%) in optB88-vdW and 0.29 (25%) in RPBE. In rev-vdW-DF2, all of them were too strong. RPBE's error is mostly that of NH₃ and two alkanes, which it binds too weakly or not at all. In rev-vdW-DF2, 7 differences between them of over 0.2 eV (0.61 on average) were 25% off, and 100% had the right sign. So rev-vdW-DF2 missed our pass mark (0.2 eV and 25%, with differences under 50% off and 85% right in sign). Trends between faces are barely tested. No measured case had a halogen, a precursor or a large ligand, or was on Mo or a compound.", "A random 75 early fragments were searched again, about three times as hard and from another seed. In rev-vdW-DF2 that found a state over 0.1 eV lower (3% of a mean formation energy) in 6 of them, by at most 0.8 eV. The larger ones among them had had about 50 to 65 starts on PET-MAD, where later ones have 112."], "first_starts_that_became_something_else_on_PET-MAD": {"C2H4* + H*": 1}, "formation_energy_eV": {"reaction": "2 CH4(g) → C2H5* + 1.5 H2(g)", "rev-vdW-DF2": 0.6, "r²SCAN+rVV10": 0.6, "optB88-vdW": 0.58, "RPBE": 1.21, "range": "0.63 eV, 84% of their mean size (0.02 eV without RPBE)", "signs": "agree"}, "in_rev-vdW-DF2": {"bonded": "C to 1 Si", "bonds_to_the_slab_Å": {"C1–Si(s)": [1.91]}, "own_bonds_Å": {"C1–H2": 1.1, "C1–H3": 1.1, "C1–C4": 1.53, "C4–H5": 1.1, "C4–H6": 1.1, "C4–H7": 1.1}, "bader_charge_e": -0.59, "bader_charges_e": {"C1": -0.66, "H2": 0.02, "H3": 0.02, "C4": 0.03, "H5": -0.01, "H6": 0.0, "H7": 0.01}, "work_function_eV": {"clean": 5.07, "with_it": 4.65}, "largest_move_of_a_slab_atom_Å": 0.39, "poses_and_their_eV_above_it_on_the_structures_mesh": [["C to 1 Si", 0.0], ["C to 1 Si", 0.02]], "structure_Å": "C1 0.00 0.00 1.81; H2 -0.13 -1.09 1.92; H3 0.99 0.26 2.23; C4 -1.12 0.75 2.54; H5 -1.00 1.84 2.48; H6 -2.11 0.50 2.12; H7 -1.13 0.47 3.61; Si(s) 0.02 0.45 -0.05"}, "run_times": ["a search for a fragment's poses with the learned potential PET-MAD (67 atoms): 205 s on 16 vCPUs (Intel Xeon).", "relaxations with a learned potential, and not DFT (67 atoms): 14 s on one shared H100.", "rev-vdW-DF2 relaxation of a slab, 5 runs (60 to 67 atoms): 35 to 279 s each on 16 vCPUs (AMD EPYC, Intel Xeon).", "rev-vdW-DF2 single point on a slab, with a search for lower electronic states, 3 runs (60 to 67 atoms): 17 to 202 s each on 16 vCPUs (AMD EPYC).", "r²SCAN+rVV10 single point on a slab, with a search for lower electronic states, 2 runs (60 to 67 atoms): 61 to 65 s each on 16 vCPUs (AMD EPYC).", "optB88-vdW single point on a slab, with a search for lower electronic states, 2 runs (60 to 67 atoms): 24 to 101 s each on 16 vCPUs (AMD EPYC, Intel Xeon).", "RPBE single point on a slab, with a search for lower electronic states, 2 runs (60 to 67 atoms): 22 to 34 s each on 16 vCPUs (AMD EPYC, Intel Xeon).", "rev-vdW-DF2 force constants of an adsorbate by finite differences in the DFT code, 2 runs (67 atoms): 230 to 600 s each on 16 vCPUs (Intel Xeon)."]}